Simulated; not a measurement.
{"subject": "A step of wet etching: the Si–Ge bond of Si(OH)₃–Ge(GeH₃)₃, attacked in water by HF₂⁻, with 3 further water molecules", "context": "The cluster is a free molecule that stands for one site of SiGe, with no lattice to hold it. The etchant is met in buffered and dilute HF. Clusters and etchants are crossed systematically, so this needn't be a workable etch, and one step's rate isn't a film's etch rate.", "cluster_smiles": "O[Si:1](O)(O)[Ge:2]([GeH3])([GeH3])[GeH3]", "etchant_smiles": "[F-:3].F", "numbered_atoms": "1 is the centre, 2 leaves it, and 3 or an atom like it attacks. Protons on N, O, S and halogens are free to move, so the names are of the starting forms.", "total_charge": -1, "method": {"search": "A learned potential (OrbMol-v2), with a correction for the solvent that we fitted to DFT, searched at random for the complexes, intermediates and saddles, with protons passing directly or by way of the other molecules. It kept only paths on which the named etchant breaks the named bond, though a water may bind the centre too, and which leave the cluster's other bonds whole. So an attack by another of the molecules, on another bond or on a capping group may be faster. Most of that search ran on a quicker network that we taught to copy the potential, which then refined the lowest. All structures are closed shells, so no path by way of radicals, or of the solid's own electrons and holes, was searched.", "structures_and_vibrations": "B3LYP-D4 in PySCF, in a C-PCM continuum of water with SMD's radii (but at least 2 Å for metals), then converged the lowest candidates, followed each saddle downhill to both its ends by relaxations in short steps, and gave the vibrations, by differences of its forces. Its basis is def2-SVP on H to F, and def2-TZVP on heavier atoms without the main groups' f functions, with diffuse functions on N, chalcogens and halogens. Every structure, vibration and energy here is from DFT or beyond. ", "energies": "Final energies are single points by PySCF, in the def2-TZVPD basis with density fitting, in SMD's continuum of water at 25 °C, with SMD18's radii for Br and I and at least 2 Å for each metal. Elements past Kr have def2's scalar-relativistic core potentials, and there is no other relativity, no spin–orbit coupling and no counterpoise correction. The second continuum is C-PCM, with 1.2 times the van der Waals radii (1.32 Å for H, and at least 2.4 Å for metals) and no surface tensions. The values in a vacuum are on the same structures. There most ions with two or more negative charges don't bind their last electrons, which only the basis holds in.", "charges_and_bond_orders": "Charges, Wiberg's bond orders (both in intrinsic atomic orbitals) and frontier levels are ωB97M-V's in SMD. Atoms are numbered by their lines in that point's own structure, and angles are in degrees.", "free_energies": "A free energy adds to each method's energy the zero-point and thermal terms of a rigid rotor and harmonic oscillator, with Grimme's free-rotor entropy for soft modes, at 1 mol/L. Each state is the lowest arrangement that was found for it, with no symmetry number or entropy of conformers, so values are for one bond. Changes of conformer and of hydrogen bonds, the moves of protons away from an intermediate's centre or within the reactants' and products' complexes, and a metal's uptake of water are all taken to be fast.", "barriers_and_rates": "The barrier is the largest rise in free energy along the path, from the separate reactants, their complex, or any intermediate that is reached before that rise's top. B3LYP-D4, with estimated thermal terms, judges which minima off the path are so reached. But where such a minimum seemed deep enough to raise the barrier, and its way in lay within about 30 kJ/mol of that top, ωB97M-V at 25 °C settles it for all methods. Every method's barrier is along the path that is lowest by ωB97M-V, which needn't be its own lowest. Rates are Eyring's, with no tunnelling or recrossing. The continuum is that of pure water at 25 °C at every temperature, which is a rough stand-in for a hot or concentrated bath, and its own entropy is counted in the energy. Bringing molecules together costs a gas's entropy here, so a barrier from the separate reactants probably grows too fast with temperature, by roughly 15 kJ/mol in 100 K, and these rates give no reliable activation energy."}, "known_errors": "These calculations missed their check against measurements, in every method. On 31 measured rates of molecules in water, ωB97M-V's barriers are 13 kJ/mol (17%) off on average, which is over a hundredfold in rate. It orders 49 of 53 clearly different pairs of molecules' rates rightly, but its differences are about as far off as the measured ones are large. Against 19 etch rates of Si, Ge and their compounds, each taken as one site's barrier, it's 27 kJ/mol (30%) off, and orders only 16 of 21 clear pairs rightly, so it doesn't predict selectivities. Its 22 activation energies are 30 kJ/mol (51%) too low on average. No molecule tested an oxidation, fluoride's attack on Si, or any bond of Si or Ge but Si–O, and nothing tested HfO₂, ZrO₂, a low-k film or any III–V compound but AlN. For bonds of Ge, ωB97M-V rightly makes SiGe slower than Si in TMAH, but with a barrier 40 kJ/mol (46%) too high. That of Ge in H₂O₂ is 57 (83%) too high, which wrongly makes it slower than Si there, though it really etches far faster. In our own tests, three new searches in place of the one, with an earlier and less thorough way of following them up, moved 102 barriers by 4 kJ/mol (6%) on average, 13 of them by over 10, and by at most 26. Converging and vibrating the structures again in a triple-zeta basis on every atom moved 21 smaller cases' barriers by 1.2 kJ/mol (1.4%) on average, and by at most 4. The forces leave out the grid's response. Adding it, on a finer grid, moved 34 structures' free energies by 0.3 kJ/mol on average (0.4% of a typical barrier), and by at most 3.", "separate_reactants": {"about": "The zero of every level is the cluster alone at 1 mol/L, and the etchant together with its waters at 1 mol/L, each in the continuum. The etchant's waters are arranged as in a further search, for forms with fewer hydrogen bonds, whose softer vibrations lower the free energy. ", "cluster": {"centre": "Si2", "centre's_charge": 1.62, "centre's_neighbours": [{"atoms": "Si2–Ge5", "group": "Ge(Ge)(Ge)(Ge), which leaves", "length_ang": 2.38, "bond_order": 0.87, "charge": -0.26}, {"atoms": "Si2–O1", "group": "OH", "length_ang": 1.649, "bond_order": 0.74, "charge": -0.91, "hydrogen_bonds_accepted": 0, "angle_from_the_leaving_atom": 113}, {"atoms": "Si2–O3", "group": "OH", "length_ang": 1.649, "bond_order": 0.74, "charge": -0.91, "hydrogen_bonds_accepted": 0, "angle_from_the_leaving_atom": 112}, {"atoms": "Si2–O4", "group": "OH", "length_ang": 1.649, "bond_order": 0.74, "charge": -0.91, "hydrogen_bonds_accepted": 0, "angle_from_the_leaving_atom": 112}], "highest_filled_eV": -9.22, "lowest_empty_eV": 0.822}, "etchant_with_its_waters": {"molecules": "HF₂⁻ + 3 H₂O", "highest_filled_eV": -11.33, "imaginary_modes_counted_as_real_per_cm": ["52i"]}}, "mechanism": "associative: the centre takes a new group, and the bond breaks afterwards", "lowest_path_found": [{"point": "the reactants' complex", "molecules": "Ge₄SiH₁₂O₃ + HF₂⁻ + 3 H₂O", "free_energy_at_25_C_kJ_per_mol": {"ωB97M-V": 11.0, "PBE0-D3(BJ)": 4.5, "r²SCAN-D4": 0.2, "LC-ωPBE-D3(BJ)": 12.6, "ωB97M-V in C-PCM": 9.2}, "energy_without_thermal_terms_by_ωB97M-V_kJ_per_mol": -67.3, "centre": "Si2", "centre's_charge": 1.62, "centre's_neighbours": [{"atoms": "Si2–Ge5", "group": "Ge(Ge)(Ge)(Ge), which leaves", "length_ang": 2.391, "bond_order": 0.84, "charge": -0.27}, {"atoms": "Si2–O1", "group": "OH", "length_ang": 1.64, "bond_order": 0.77, "charge": -0.93, "hydrogen_bonds_accepted": 0, "angle_from_the_leaving_atom": 111}, {"atoms": "Si2–O3", "group": "OH", "length_ang": 1.637, "bond_order": 0.78, "charge": -0.94, "hydrogen_bonds_accepted": 0, "angle_from_the_leaving_atom": 113}, {"atoms": "Si2–O4", "group": "OH", "length_ang": 1.655, "bond_order": 0.72, "charge": -0.91, "hydrogen_bonds_accepted": 1, "angle_from_the_leaving_atom": 109}]}, {"point": "saddle 1", "what": "Between the two ends of its descents, Si2–F10 forms.", "unstable_mode_per_cm": "163i", "that_mode_mostly_changes": ["Si2–F10"], "free_energy_at_25_C_kJ_per_mol": {"ωB97M-V": 60.4, "PBE0-D3(BJ)": 61.9, "r²SCAN-D4": 55.4, "LC-ωPBE-D3(BJ)": 67.8, "ωB97M-V in C-PCM": 54.5}, "energy_without_thermal_terms_by_ωB97M-V_kJ_per_mol": -25.7, "centre": "Si2", "centre's_charge": 1.6, "centre's_neighbours": [{"atoms": "Si2–Ge5", "group": "Ge(Ge)(Ge)(Ge), which leaves", "length_ang": 2.379, "bond_order": 0.85, "charge": -0.21}, {"atoms": "Si2–O1", "group": "OH", "length_ang": 1.657, "bond_order": 0.75, "charge": -0.91, "hydrogen_bonds_accepted": 0, "angle_from_the_leaving_atom": 119}, {"atoms": "Si2–O3", "group": "OH", "length_ang": 1.662, "bond_order": 0.72, "charge": -0.89, "hydrogen_bonds_accepted": 1, "angle_from_the_leaving_atom": 115}, {"atoms": "Si2–O4", "group": "OH", "length_ang": 1.697, "bond_order": 0.63, "charge": -0.86, "hydrogen_bonds_accepted": 1, "angle_from_the_leaving_atom": 105}, {"atoms": "Si2–F10", "group": "F", "length_ang": 2.307, "bond_order": 0.18, "charge": -0.71, "hydrogen_bonds_accepted": 1, "angle_from_the_leaving_atom": 79}]}, {"point": "intermediate 1", "what": "an adduct", "molecules": "Ge₄SiH₁₂O₃F⁻ + HF + 3 H₂O", "free_energy_at_25_C_kJ_per_mol": {"ωB97M-V": 30.9, "PBE0-D3(BJ)": 35.4, "r²SCAN-D4": 28.1, "LC-ωPBE-D3(BJ)": 38.1, "ωB97M-V in C-PCM": 32.4}, "energy_without_thermal_terms_by_ωB97M-V_kJ_per_mol": -54.5, "centre": "Si2", "centre's_charge": 1.63, "centre's_neighbours": [{"atoms": "Si2–Ge5", "group": "Ge(Ge)(Ge)(Ge), which leaves", "length_ang": 2.409, "bond_order": 0.8, "charge": -0.24}, {"atoms": "Si2–O1", "group": "OH", "length_ang": 1.677, "bond_order": 0.72, "charge": -0.91, "hydrogen_bonds_accepted": 0, "angle_from_the_leaving_atom": 121}, {"atoms": "Si2–O3", "group": "OH", "length_ang": 1.696, "bond_order": 0.67, "charge": -0.88, "hydrogen_bonds_accepted": 1, "angle_from_the_leaving_atom": 119}, {"atoms": "Si2–O4", "group": "OH", "length_ang": 1.759, "bond_order": 0.54, "charge": -0.85, "hydrogen_bonds_accepted": 1, "angle_from_the_leaving_atom": 95}, {"atoms": "Si2–F10", "group": "F", "length_ang": 1.811, "bond_order": 0.41, "charge": -0.63, "hydrogen_bonds_accepted": 1, "angle_from_the_leaving_atom": 87}]}, {"point": "saddle 2", "what": "Between the two ends of its descents, Si2–Ge5 breaks.", "unstable_mode_per_cm": "87i", "that_mode_mostly_changes": ["Si2–Ge5"], "free_energy_at_25_C_kJ_per_mol": {"ωB97M-V": 35.5, "PBE0-D3(BJ)": 35.6, "r²SCAN-D4": 24.3, "LC-ωPBE-D3(BJ)": 58.2, "ωB97M-V in C-PCM": 21.3}, "energy_without_thermal_terms_by_ωB97M-V_kJ_per_mol": -44.5, "centre": "Si2", "centre's_charge": 1.81, "centre's_neighbours": [{"atoms": "Si2–Ge5", "group": "Ge(Ge)(Ge)(Ge), which leaves", "length_ang": 2.814, "bond_order": 0.43, "charge": -0.39}, {"atoms": "Si2–O1", "group": "OH", "length_ang": 1.679, "bond_order": 0.69, "charge": -0.87, "hydrogen_bonds_accepted": 1, "angle_from_the_leaving_atom": 86}, {"atoms": "Si2–O3", "group": "OH", "length_ang": 1.663, "bond_order": 0.73, "charge": -0.9, "hydrogen_bonds_accepted": 0, "angle_from_the_leaving_atom": 87}, {"atoms": "Si2–O4", "group": "OH", "length_ang": 1.659, "bond_order": 0.72, "charge": -0.89, "hydrogen_bonds_accepted": 1, "angle_from_the_leaving_atom": 90}, {"atoms": "Si2–F10", "group": "F", "length_ang": 1.666, "bond_order": 0.53, "charge": -0.64, "hydrogen_bonds_accepted": 0, "angle_from_the_leaving_atom": 177}], "other_imaginary_modes_counted_as_real_per_cm": ["9i"]}, {"point": "intermediate 2", "what": "an intermediate with the bond broken and a new group on the centre", "molecules": "SiH₃O₃F + Ge₄H₉⁻ + HF + 3 H₂O", "free_energy_at_25_C_kJ_per_mol": {"ωB97M-V": -0.2, "PBE0-D3(BJ)": -3.2, "r²SCAN-D4": -15.4, "LC-ωPBE-D3(BJ)": 31.2, "ωB97M-V in C-PCM": -13.0}, "energy_without_thermal_terms_by_ωB97M-V_kJ_per_mol": -78.5, "centre": "Si2", "centre's_charge": 1.99, "centre's_neighbours": [{"atoms": "Si2–Ge5", "group": "Ge(Ge)(Ge)(Ge), which leaves", "length_ang": 4.21, "bond_order": 0, "charge": -0.42}, {"atoms": "Si2–O1", "group": "OH", "length_ang": 1.616, "bond_order": 0.79, "charge": -0.94, "hydrogen_bonds_accepted": 0, "angle_from_the_leaving_atom": 150}, {"atoms": "Si2–O3", "group": "OH", "length_ang": 1.619, "bond_order": 0.79, "charge": -0.94, "hydrogen_bonds_accepted": 0, "angle_from_the_leaving_atom": 72}, {"atoms": "Si2–O4", "group": "OH", "length_ang": 1.633, "bond_order": 0.74, "charge": -0.9, "hydrogen_bonds_accepted": 1, "angle_from_the_leaving_atom": 45}, {"atoms": "Si2–F10", "group": "F", "length_ang": 1.611, "bond_order": 0.61, "charge": -0.59, "hydrogen_bonds_accepted": 0, "angle_from_the_leaving_atom": 101}]}, {"point": "saddle 3", "what": "Between the two ends of its descents, H14 moves from O1 to Ge5, H26 moves from F10 to O13 and H31 moves from O13 to O1.", "unstable_mode_per_cm": "1352i", "that_mode_mostly_changes": ["O1–H14", "Ge5–H14"], "free_energy_at_25_C_kJ_per_mol": {"ωB97M-V": 28.6, "PBE0-D3(BJ)": 23.8, "r²SCAN-D4": 2.1, "LC-ωPBE-D3(BJ)": 49.1, "ωB97M-V in C-PCM": 14.3}, "energy_without_thermal_terms_by_ωB97M-V_kJ_per_mol": -36.7, "centre": "Si2", "centre's_charge": 1.96, "centre's_neighbours": [{"atoms": "Si2–Ge5", "group": "GeH(Ge)(Ge)(Ge), which leaves", "length_ang": 4.033, "bond_order": 0, "charge": -0.26}, {"atoms": "Si2–O1", "group": "O", "length_ang": 1.6, "bond_order": 0.87, "charge": -1.0, "hydrogen_bonds_accepted": 2, "angle_from_the_leaving_atom": 44}, {"atoms": "Si2–O3", "group": "OH", "length_ang": 1.633, "bond_order": 0.74, "charge": -0.93, "hydrogen_bonds_accepted": 1, "angle_from_the_leaving_atom": 102}, {"atoms": "Si2–O4", "group": "OH", "length_ang": 1.64, "bond_order": 0.75, "charge": -0.92, "hydrogen_bonds_accepted": 0, "angle_from_the_leaving_atom": 150}, {"atoms": "Si2–F9", "group": "F", "length_ang": 1.622, "bond_order": 0.6, "charge": -0.6, "hydrogen_bonds_accepted": 0, "angle_from_the_leaving_atom": 72}], "other_changing_bonds": [{"atoms": "O1–H14", "length_ang": 1.288, "bond_order": 0.34}, {"atoms": "Ge5–H14", "length_ang": 1.796, "bond_order": 0.57}, {"atoms": "F10–H26", "length_ang": 1.074, "bond_order": 0.48}, {"atoms": "O13–H26", "length_ang": 1.296, "bond_order": 0.35}], "other_imaginary_modes_counted_as_real_per_cm": ["54i"]}, {"point": "the products' complex", "molecules": "SiH₃O₃F + Ge₄H₁₀ + F⁻ + 3 H₂O", "free_energy_at_25_C_kJ_per_mol": {"ωB97M-V": -77.3, "PBE0-D3(BJ)": -61.8, "r²SCAN-D4": -80.7, "LC-ωPBE-D3(BJ)": -64.7, "ωB97M-V in C-PCM": -67.9}, "energy_without_thermal_terms_by_ωB97M-V_kJ_per_mol": -158.9, "centre": "Si2", "centre's_charge": 1.98, "centre's_neighbours": [{"atoms": "Si2–Ge5", "group": "GeH(Ge)(Ge)(Ge), which leaves", "length_ang": 4.149, "bond_order": 0, "charge": 0.01}, {"atoms": "Si2–O1", "group": "OH", "length_ang": 1.634, "bond_order": 0.75, "charge": -0.91, "hydrogen_bonds_accepted": 0}, {"atoms": "Si2–O3", "group": "OH", "length_ang": 1.617, "bond_order": 0.79, "charge": -0.94, "hydrogen_bonds_accepted": 0}, {"atoms": "Si2–O4", "group": "OH", "length_ang": 1.614, "bond_order": 0.79, "charge": -0.94, "hydrogen_bonds_accepted": 1}, {"atoms": "Si2–F9", "group": "F", "length_ang": 1.615, "bond_order": 0.61, "charge": -0.6, "hydrogen_bonds_accepted": 0}]}], "barrier": {"at_25_C_kJ_per_mol": {"ωB97M-V": 60.4, "PBE0-D3(BJ)": 61.9, "r²SCAN-D4": 55.4, "LC-ωPBE-D3(BJ)": 67.8, "ωB97M-V in C-PCM": 54.5}, "range_over_the_methods_kJ_per_mol": 13.3, "that_range_as_percent_of_ωB97M-V's_barrier": 22, "by_ωB97M-V_it_runs": "from the separate reactants to saddle 1", "its_parts_by_ωB97M-V_kJ_per_mol": {"energy_in_a_vacuum": -102.5, "the_continuum": 76.8, "zero_point_energy": 17.9, "thermal_enthalpy": -8.4, "minus_T_times_entropy": 76.7}, "the_same_rise_by_the_structures'_B3LYP-D4_kJ_per_mol": 62.5}, "rates": [{"celsius": 25, "barrier_by_ωB97M-V_kJ_per_mol": 60.4, "log10_of_the_rate_per_second_with_1_mol_per_L_of_etchant": {"ωB97M-V": 2.2, "PBE0-D3(BJ)": 1.9, "r²SCAN-D4": 3.1, "LC-ωPBE-D3(BJ)": 0.9, "ωB97M-V in C-PCM": 3.2}, "log10_of_the_dilute_rate_constant_from_the_separate_reactants_by_ωB97M-V_L_per_mol_s": 2.2}, {"celsius": 80, "barrier_by_ωB97M-V_kJ_per_mol": 73.7, "log10_of_the_rate_per_second_with_1_mol_per_L_of_etchant": {"ωB97M-V": 2.0, "PBE0-D3(BJ)": 1.7, "r²SCAN-D4": 2.7, "LC-ωPBE-D3(BJ)": 0.9, "ωB97M-V in C-PCM": 2.8}}], "net_reaction": {"about": "That bond's reaction with the neutral reagent, between separate molecules in the continuum with no explicit water, each at 1 mol/L but for water, which is pure. Against eight measured equilibria, ωB97M-V's net reactions are 28 kJ/mol (109%) too favourable for the four in which HF replaces a borate's OH, and 6 (47%) off on average for the rest. Against the NBS tables (Wagman et al., J. Phys. Chem. Ref. Data 11, Suppl. 2, 1982), ωB97M-V in SMD hydrates a lone HF 14 kJ/mol (43%) too weakly, and a water 4 kJ/mol (16%) too strongly, which by itself makes the side with HF too high.", "smiles": "F + O[Si](O)(O)[Ge]([GeH3])([GeH3])[GeH3] >> O[Si](O)(O)F + [GeH3][GeH]([GeH3])[GeH3]", "free_energy_at_25_C_kJ_per_mol": {"ωB97M-V": -135.3, "PBE0-D3(BJ)": -117.2, "r²SCAN-D4": -134.9, "LC-ωPBE-D3(BJ)": -122.0, "ωB97M-V in C-PCM": -139.8}, "energy_without_thermal_terms_by_ωB97M-V_kJ_per_mol": -117.1}, "other_saddles_or_held_points": {"about": "These are the structures' own B3LYP-D4 energies, with no thermal terms, above the reactants' complex. None is on the paths above.", "list": [{"between": ["intermediate 1", "an adduct"], "is_a_saddle": true, "energy_kJ_per_mol": 44.7, "changing_bonds_ang": ["O–H 1.26", "F–H 1.27", "O–H 1.17", "O–H 1.10"]}, {"between": ["the reactants' complex", "an adduct"], "is_a_saddle": true, "energy_kJ_per_mol": 60.4, "changing_bonds_ang": ["Si–F 2.33", "O–H 1.36", "F–H 1.03"]}]}, "starts_in_the_search": 8832, "series": ["Si(OH)₃ bound to a larger piece of Si or SiGe, in which what changes is the group that leaves", "Si(OH)₃–Ge(GeH₃)₃ with each etchant"], "structures_ang": {"the separate cluster": ["O 1.835 0.129 2.386", "Si 1.412 -0.808 1.097", "O 2.801 -1.067 0.245", "O 0.969 -2.271 1.716", "Ge -0.301 0.174 -0.233", "Ge -1.154 -1.507 -1.780", "Ge -2.092 0.957 1.225", "Ge 0.640 2.048 -1.479", "H 1.132 0.455 2.970", "H 3.161 -0.338 -0.283", "H 0.544 -2.912 1.126", "H -0.046 -1.971 -2.749", "H -1.665 -2.742 -1.006", "H -2.322 -0.942 -2.615", "H -1.541 1.952 2.269", "H -2.741 -0.223 1.979", "H -3.189 1.670 0.407", "H -0.409 2.648 -2.439", "H 1.853 1.584 -2.315", "H 1.112 3.162 -0.521"], "the reactants' complex": ["O -2.589 -0.825 0.667", "Si -1.548 0.156 -0.135", "O -2.362 0.549 -1.500", "O -1.252 1.473 0.822", "Ge 0.515 -0.966 -0.580", "Ge 1.626 -0.178 -2.601", "Ge 0.056 -3.349 -0.828", "Ge 2.085 -0.723 1.272", "F -1.365 2.255 -3.191", "F 0.199 3.699 -2.365", "O -1.402 -1.791 2.903", "O 0.859 2.906 0.074", "O -0.724 0.811 3.468", "H -2.225 -1.253 1.487", "H -1.962 1.197 -2.141", "H -0.468 2.041 0.562", "H 0.675 -0.208 -3.816", "H 2.148 1.265 -2.434", "H 2.837 -1.081 -2.925", "H -0.497 -3.933 0.491", "H 1.334 -4.138 -1.193", "H -0.991 -3.610 -1.934", "H 1.604 -1.486 2.526", "H 2.279 0.758 1.661", "H 3.469 -1.292 0.884", "H -0.571 2.986 -2.777", "H -1.113 -0.901 3.225", "H -0.583 -2.225 2.615", "H 0.672 3.203 -0.851", "H 1.588 2.270 -0.001", "H -0.937 1.137 2.562", "H -1.357 1.254 4.052"], "saddle 1": ["O -2.712 -0.948 -0.888", "Si -1.147 -0.890 -0.346", "O -0.125 -2.123 -0.792", "O -1.502 -1.394 1.235", "Ge -0.106 1.233 -0.080", "Ge -0.146 2.004 2.239", "Ge -1.222 2.913 -1.448", "Ge 2.233 1.166 -0.768", "F -3.550 -0.896 2.454", "F -0.940 -0.213 -2.541", "O 2.075 -2.585 0.819", "O 0.946 -1.696 -3.313", "O 0.557 -1.743 2.927", "H -2.728 -0.651 -1.813", "H 0.301 -2.060 -1.680", "H -0.747 -1.508 1.876", "H 0.222 3.503 2.339", "H -1.544 1.829 2.877", "H 0.861 1.237 3.130", "H -2.724 2.591 -1.610", "H -0.603 2.995 -2.860", "H -1.119 4.322 -0.816", "H 3.055 0.174 0.087", "H 2.894 2.555 -0.613", "H 2.383 0.745 -2.247", "H -2.709 -1.094 1.943", "H 2.700 -1.885 0.572", "H 1.312 -2.457 0.207", "H 0.227 -1.011 -3.161", "H 1.778 -1.214 -3.191", "H 0.857 -0.864 3.209", "H 1.220 -2.036 2.251"], "intermediate 1": ["O -2.958 -1.122 -0.452", "Si -1.285 -1.006 -0.411", "O -0.328 -2.352 -0.796", "O -1.323 -1.464 1.287", "Ge -0.200 1.114 -0.043", "Ge -0.663 2.077 2.153", "Ge -0.855 2.785 -1.696", "Ge 2.238 0.972 -0.172", "F -3.072 -0.944 2.840", "F -1.311 -0.596 -2.175", "O 2.106 -2.758 0.405", "O 0.967 -0.491 -3.675", "O 1.091 -1.469 2.599", "H -3.330 -0.908 -1.319", "H -0.130 -2.417 -1.742", "H -0.458 -1.456 1.766", "H -0.023 3.478 2.303", "H -2.180 2.245 2.399", "H -0.106 1.200 3.298", "H -2.394 2.859 -1.846", "H -0.277 2.472 -3.095", "H -0.369 4.203 -1.310", "H 2.865 0.583 1.187", "H 2.865 2.323 -0.592", "H 2.709 -0.085 -1.202", "H -2.326 -1.151 2.159", "H 2.732 -2.202 -0.083", "H 1.244 -2.633 -0.064", "H 0.141 -0.492 -3.146", "H 1.663 -0.319 -3.022", "H 1.377 -0.542 2.581", "H 1.589 -1.903 1.863"], "saddle 2": ["O 1.461 1.148 -1.446", "Si 0.386 1.947 -0.435", "O -0.836 2.880 -1.068", "O 0.446 1.630 1.192", "Ge -1.302 -0.274 -0.809", "Ge -2.047 -0.427 -3.161", "Ge -0.277 -2.506 -0.605", "Ge -3.471 -0.551 0.321", "F 2.228 -0.984 3.299", "F 1.411 3.252 -0.297", "O 3.935 0.553 -0.299", "O -0.426 -0.484 2.680", "O 2.904 1.002 2.163", "H 1.152 0.302 -1.801", "H -1.645 2.402 -1.299", "H -0.010 0.847 1.585", "H -2.942 -1.647 -3.523", "H -0.846 -0.495 -4.145", "H -2.863 0.821 -3.601", "H -1.196 -3.697 -0.995", "H 0.968 -2.624 -1.528", "H 0.238 -2.826 0.823", "H -4.223 -1.866 -0.027", "H -3.367 -0.523 1.868", "H -4.448 0.598 -0.051", "H 4.122 -0.380 -0.485", "H 2.565 -0.125 2.794", "H 3.098 0.747 -0.783", "H 0.464 -0.738 3.001", "H -0.887 -0.138 3.459", "H 3.377 0.788 1.313", "H 2.032 1.364 1.858"], "intermediate 2": ["O 1.789 -0.948 3.610", "Si 1.312 -1.503 2.168", "O 2.234 -1.080 0.907", "O -0.270 -1.166 1.942", "Ge -1.206 -1.187 -1.192", "Ge 0.513 -1.429 -2.968", "Ge -3.088 -2.035 -2.570", "Ge -1.645 1.211 -1.678", "F 2.308 1.598 3.851", "F 1.487 -3.101 2.279", "O 1.080 2.538 2.080", "O -1.307 1.404 2.262", "O 1.931 1.357 -0.205", "H 1.995 0.016 3.732", "H 2.115 -0.199 0.467", "H -0.623 -1.300 1.011", "H 0.144 -0.914 -4.393", "H 0.939 -2.910 -3.196", "H 1.843 -0.695 -2.624", "H -3.043 -3.578 -2.779", "H -4.479 -1.775 -1.919", "H -3.216 -1.448 -4.009", "H -0.354 2.091 -1.617", "H -2.272 1.588 -3.055", "H -2.584 1.884 -0.628", "H 1.728 2.062 3.006", "H 1.443 2.172 1.231", "H 0.147 2.169 2.144", "H -1.826 1.566 1.457", "H -1.016 0.467 2.190", "H 1.202 1.445 -0.846", "H 2.718 1.700 -0.659"], "saddle 3": ["O -1.538 0.513 -0.676", "Si -2.258 -0.902 -0.477", "O -2.002 -1.635 0.960", "O -3.880 -0.856 -0.715", "Ge 1.436 0.380 -1.464", "Ge 2.292 1.000 -3.681", "Ge 2.364 -1.880 -1.202", "Ge 2.916 1.659 0.024", "F -1.632 -1.954 -1.542", "F -2.464 1.771 3.145", "O 0.423 -0.830 2.168", "O -3.404 -0.761 3.036", "O -0.663 1.593 1.613", "H -0.315 0.479 -1.078", "H -2.558 -1.334 1.738", "H -4.228 -0.235 -1.372", "H 1.666 0.142 -4.814", "H 1.974 2.475 -4.047", "H 3.829 0.848 -3.836", "H 3.876 -2.014 -1.533", "H 2.214 -2.405 0.254", "H 1.643 -2.926 -2.094", "H 2.573 3.173 0.036", "H 2.813 1.193 1.500", "H 4.424 1.575 -0.339", "H -1.647 1.703 2.451", "H 1.173 -1.050 1.593", "H -0.351 -1.259 1.742", "H -4.356 -0.745 2.855", "H -3.142 0.185 3.124", "H -1.044 1.299 0.736", "H -0.136 0.798 1.894"], "the products' complex": ["O 2.822 1.372 -0.261", "Si 2.902 -0.249 -0.454", "O 2.174 -0.785 -1.794", "O 2.482 -1.035 0.892", "Ge -1.084 0.899 -0.410", "Ge -0.525 1.444 -2.717", "Ge -0.910 2.878 0.995", "Ge -3.266 -0.171 -0.302", "F 4.487 -0.446 -0.696", "F 0.800 -2.862 0.909", "O 0.161 -2.506 -1.573", "O 1.072 0.230 3.032", "O -0.868 -1.775 2.613", "H 1.990 1.774 0.032", "H 1.388 -1.406 -1.743", "H -0.053 -0.113 0.118", "H -0.476 0.175 -3.595", "H 0.841 2.155 -2.815", "H -1.594 2.389 -3.308", "H 0.565 3.333 1.068", "H -1.740 4.044 0.416", "H -1.400 2.603 2.432", "H -4.384 0.797 -0.741", "H -3.578 -0.645 1.136", "H -3.304 -1.406 -1.229", "H 1.813 -1.813 0.886", "H 0.306 -2.704 -0.605", "H -0.696 -2.054 -1.614", "H 1.667 -0.075 2.318", "H 0.319 -0.397 2.962", "H -1.624 -1.433 2.113", "H -0.287 -2.216 1.936"]}, "run_times": ["search by a learned potential (OrbMol-v2) plus a model of solvation (32 atoms): 1,019 s on 32 vCPUs (AMD EPYC).", "convergence of saddles, with the descents to their ends, by B3LYP-D4 in C-PCM water, in PySCF, 5 runs (32 atoms): 1,206 to 2,243 s each on 16 vCPUs (AMD EPYC).", "relaxation of the lowest candidates by B3LYP-D4 in C-PCM water, in PySCF, 5 runs (32 atoms): 510 to 1,277 s each on 16 vCPUs (AMD EPYC, Intel Xeon).", "vibrations by B3LYP-D4 in C-PCM water, in PySCF, 7 runs (32 atoms): 1,446 to 2,290 s each on 32 vCPUs (AMD EPYC, Intel Xeon).", "def2-TZVPD single points in PySCF, in four functionals in SMD water, and in ωB97M-V also in C-PCM and a vacuum, 9 runs (32 atoms): 1,024 to 1,428 s each on 8 vCPUs (AMD EPYC, Intel Xeon).", "search by a learned potential (OrbMol-v2) plus a model of solvation, 3 runs (12 to 20 atoms): 23 to 333 s each on 16 vCPUs (AMD EPYC).", "relaxation of the lowest candidates by B3LYP-D4 in C-PCM water, in PySCF, 2 runs (14 to 20 atoms): 34 to 676 s each on 8 vCPUs (AMD EPYC, Intel Xeon).", "vibrations by B3LYP-D4 in C-PCM water, in PySCF, 2 runs (14 to 20 atoms): 192 to 898 s each on 16 vCPUs (AMD EPYC).", "relaxation of the lowest candidates by B3LYP-D4 in C-PCM water, in PySCF, 3 runs (2 to 12 atoms): 12 to 105 s each on 4 vCPUs (AMD EPYC).", "vibrations by B3LYP-D4 in C-PCM water, in PySCF, 3 runs (2 to 12 atoms): 7 to 189 s each on 4 vCPUs (AMD EPYC).", "search by a learned potential (OrbMol-v2) plus a model of solvation, 2 runs (2 to 8 atoms): 11 to 142 s each on 4 vCPUs (AMD EPYC).", "def2-TZVPD single points in PySCF, in four functionals in SMD water, and in ωB97M-V also in C-PCM and a vacuum, 5 runs (2 to 20 atoms): 11 to 750 s each on 4 vCPUs (AMD EPYC, Intel Xeon)."]}